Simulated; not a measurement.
{"formula": "Pb2MnV2O8(OH)", "space_group": "P2_1/m", "property": "band gap", "method": {"name": "HSE06, without phonons or spin–orbit coupling, but for the values that name the coupling", "program": "dft", "known_error": "In our tests on 44 magnetic insulators of 3d metals, HSE06 missed the measured gap, mostly an edge of absorption, by 0.7 eV on average, and was usually too wide."}, "notes": ["The least direct gap is taken within one spin.", "Excitations within a partly filled d shell can absorb light far below this gap.", "That is with the moments along c, and is only an estimate, since a magnet's band edges may be other states in the two methods.", "Coordinates of k are in the reciprocal axes of the conventional cell.", "The remaining notes are on the crystal's structure and ground state.", "r²SCAN+U can choose the wrong magnetic order, or give one to a crystal that really has none."], "caution": "The crystal's structure or ground state is in some doubt; see the notes after the results.", "structure": {"cell": {"a": 7.692, "b": 6.221, "c": 8.684, "beta": 110.64}, "sites": [["Pb", "2e", 0.2791, 0.25, 0.7498], ["Pb", "2e", 0.6646, 0.25, 0.577], ["Mn", "2a", 0, 0, 0], ["V", "2e", 0.0357, 0.25, 0.3356], ["V", "2e", 0.4488, 0.25, 0.1736], ["O", "2e", 0.2123, 0.25, 0.0661], ["O", "2e", 0.263, 0.25, 0.4536], ["O", "2e", 0.5523, 0.25, 0.0321], ["O", "2e", 0.8348, 0.25, 0.9248], ["O", "2e", 0.916, 0.25, 0.4622], ["O", "4f", 0.0187, 0.5178, 0.7872], ["O", "4f", 0.4835, 0.5289, 0.6984], ["H", "2e", 0.7349, 0.25, 0.9731]], "relaxed_in": "r²SCAN+U (U = 1.7 eV on Mn and 1 eV on V)", "starting_structure": "a measured one from the Crystallography Open Database"}, "values": {"band_gap_eV": 2.56, "gap_type": "indirect", "valence_top_at": "zone-boundary point k = (0.5, 0, 0)", "conduction_bottom_at": "zone-boundary point k = (0, 0, 0.5)", "least_direct_gap_eV": 2.6, "least_direct_gap_at": "zone-boundary point k = (0.5, 0, 0)", "band_gap_with_spin_orbit_eV": 2.56, "sizes_of_the_largest_moments_within_atomic_spheres_μB": {"Mn": 3.32}}, "ground_state": {"method": "r²SCAN+U", "program": "dft", "energy_above_hull_meV_per_atom": 0, "band_gap_eV": 1.16, "band_gap_with_spin_orbit_eV": 1.16, "magnetic_order": "ferromagnetic", "kind_of_order_is_decided_in_this_method": false}, "notes_on_the_results": {"notes": ["Both edges belong to the majority spin.", "Spin–orbit coupling doesn't change the gap in r²SCAN+U on this structure, and so is taken not to change HSE06's.", "The remaining notes are on the crystal's structure and ground state.", "The magnetic order is undecided, since the lowest states are too close to rank with confidence."]}, "run_times": {"this_property": ["HSE06 single point with band energies (30 atoms, 24 k-points, bands at 5 k-points, spin-polarised): 86 s on 16 vCPUs (AMD EPYC)."]}}